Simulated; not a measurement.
{"formula": "KAg2IrF8", "space_group": "P2/m", "property": "plasma frequency and Fermi velocity", "method": {"name": "r²SCAN", "program": "The DFT code and BoltzTraP2 26.3.1", "known_error": "In our tests on 28 metals, its plasma frequencies missed the measured ones by 13% in the median and were mostly too high, most of all in the magnets Fe and FeSn, at 1.7 and 2.6 times the measured."}, "notes": ["BoltzTraP2 interpolated the bands from 2444 irreducible k-points. The sums over the Fermi surface are at 300 K, without spin–orbit coupling. The plasma frequency is Drude's, unscreened. All electrons are taken to have one mean free path λ, which isn't calculated. Correlations that make electrons heavier are left out.", "These are the figures of the magnetic order that is given, and can change much with that order.", "The remaining notes are on the crystal's structure and ground state.", "Without a U, r²SCAN can turn an insulating oxide or halide with moments into a metal.", "The magnetic orders were compared without spin–orbit coupling, which is strong on Ir, and can change which is lowest.", "r²SCAN can give a metal moments that are too large, or that the real one lacks, and can choose the wrong order."], "caution": "Some of these results are doubtful; see the notes after them.", "structure": {"cell": {"a": 4.544, "b": 7.393, "c": 5.38, "beta": 98.87}, "sites": [["K", "1a", 0, 0, 0], ["Ag", "2l", 0.5, 0.2437, 0.5], ["Ir", "1b", 0, 0.5, 0], ["F", "2m", 0.4766, 0, 0.7318], ["F", "2n", 0.3827, 0.5, 0.2324], ["F", "4o", 0.0946, 0.3127, 0.7779]], "relaxed_in": "r²SCAN", "starting_structure": "a calculated one from the Alexandria database"}, "values": {"plasma_frequency_eV": 0.72, "rms_fermi_velocity_1e5_m_per_s": 1.65, "resistivity_times_mean_free_path_1e-16_ohm_m2": 166, "lowest_plasma_frequency_eV": 0.25, "highest_plasma_frequency_eV": 1.13, "resistivity_times_mean_free_path_along_best_axis_1e-16_ohm_m2": 70.3, "resistivity_times_mean_free_path_along_worst_axis_1e-16_ohm_m2": 903, "spin_polarisation_of_current_percent": -100}, "ground_state": {"method": "r²SCAN", "program": "dft", "energy_above_hull_meV_per_atom": 51, "magnetic_order": "ferromagnetic"}, "notes_on_the_results": {"notes": ["The plasma frequency is 1.13 eV along b, 0.46 at 2° from [101] and 0.25 at 11° from [10−1], with a root mean square of 0.72.", "The resistivity times λ is 70.3 × 10⁻¹⁶ Ω m² along b, 368 at 2° from [101] and 903 at 11° from [10−1], with a harmonic mean of 166.", "The mean plasma frequency is 0.01 eV for the majority spin and 0.72 eV for the minority spin, which add in squares. In these sums the two spins have 0.00 and 0.11 states per eV and atom. With one relaxation time, the current's spin polarisation is 100%, in favour of the minority spin.", "In this method it has few carriers, whose number rests on a slight overlap of the bands, so these figures are only rough.", "The remaining notes are on the crystal's structure and ground state.", "Spin–orbit coupling takes the ground state's density of states at the Fermi level from 0.13 to 0.29 per eV per atom."]}, "run_times": {"this_property": ["r²SCAN single point with band energies, 11 runs (12 atoms, 576 k-points, spin-polarised): from 27 s to 2.7 min (both of those: bands at 320 k-points) on 16 vCPUs, summing to 15 min.", "BoltzTraP2, band interpolation and Boltzmann transport, 4 runs (12 atoms, 7 bands): from 3 s (126 irreducible k-points) to 27 s (2,444 irreducible k-points) on 4 vCPUs (Intel Xeon), summing to 38 s.", "Together these used 4.0 vCPU-hours."]}}